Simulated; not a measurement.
{"film": "amorphous In–Ga oxide (In:Ga = 2:1)", "defect": "an oxygen vacancy", "method": "Plane-wave PAW DFT in VASP 6.6.1, with the potentials In_d, Ga_d_GW, Zn, O and H, at 450 eV, in a periodic amorphous cell of about 72 metal atoms, made self-consistent at the one k-point (¼, ¼, ¼). Each run begins with a rough one in PBEsol, which in a charged cell gives a BRMIX warning, as it starts from neutral atoms. Every run is a single point at a structure that r²SCAN relaxed in our DFT code, in a cell that a learned potential had quenched. A defect's structure is a minimum from a search about one site. It needn't be the lowest there, nor its charge the stable one. The cell has one defect for about 100 O, and a uniform background cancels any charge. Its O are matched to the perfect film's by the least movement, which also names any vacant site, and a distance from the defect is from the nearest of that site and its H. r²SCAN and LAK are meta-GGAs, and HSE06 is a screened hybrid. A quadrupole coupling, as NMR sees it, is C_Q = eQV_zz/h, where V_zz is the largest principal value in size of the electric field gradient at the nucleus, with the atoms at rest and no spin. η is that tensor's asymmetry, from 0 to 1, and near 1 the sign of C_Q means little. Q is 2.85783 for ²H, −25.58 for ¹⁷O, 772 for ¹¹⁵In, 107 for ⁷¹Ga and 122 for ⁶⁷Zn, in mb (Pyykkö, Mol. Phys. 116, 1328, 2018), the last good to 8%. The cores are frozen, so their polarisation is left out. The atoms described are any H, any hydroxyl's O, the nearest metal to any H on metal and, where electrons are trapped, the nearby metal or pair of metals whose spheres gain most s electrons in r²SCAN. Beside an H, those must also match the metals that hold the electrons in our DFT code. If that leaves no O or no metal, the most changed one is added, which is that within 4 Å whose 1s level the defect moves most, up or down. In, Ga and Zn count as bonded to O within 2.65, 2.35 and 2.5 Å, and to H within 2.45, 2.2 and 2.25, and H to O within 1.3.", "film's_making": "The film is modelled by 8 cubic, periodic and stoichiometric cells of 180 atoms, with no surface and no hydrogen of their own. A learned potential cooled each from a melt, at 10 K/ps from 1,900 to 700 K, at no pressure. r²SCAN relaxed the cells to zero pressure, though a cube keeps a shear stress of about 1 GPa, and aged them: it put a vacancy (neutral, and +2) or a proton at each O, or a hydride beside each metal atom, relaxed, undid that and relaxed again, and kept any form that was over 0.04 eV lower with no O–O or metal–metal bond. A wider search can still find lower ones. A sputtered or ALD film isn't made so, and its structure may differ.", "known_errors": "Against PySCF's r²SCAN with all electrons in 11 small molecules, the gradients at In, Ga and Zn were on average 10 to 12% too small with the usual potentials, and 2 to 4% with semicore ones, which free the next s and p shells. With either they were about 4% too small at O, and 3% too large at H. In four cells of amorphous InGaZnO₄, semicore potentials raised In's by 10%, Ga's by 9% and Zn's by 4%. No value here is corrected for that. In five defects' cells with the usual potentials, a cutoff of 600 eV or four k-points moved an element's in r²SCAN by under 1% on average. No larger cell was tried, and no second code has repeated a film.", "lab_check": "Against seven measured couplings of Zn, Ga and O in crystalline oxides and hydroxides, r²SCAN's median miss was 20%, which misses our bar of 15%, LAK's 20% and HSE06's 18%. r²SCAN's were 20 to 26% too small at three Ga, 43% at the one Zn, and up to 17% too large at three O. With semicore potentials, which we tried afterwards, its median miss was 18%. We found none at In or H, or in a film.", "series": "Quadrupole couplings: oxygen vacancies in amorphous In–Ga oxide (In:Ga = 2:1)", "cell": {"name": "cell 7, site 147", "atoms_with_no_defect": "In48 Ga24 O108", "side_Å": 13.21, "film's_density_g/cm³": 6.44}, "charge": "0", "metals_about_the_vacant_site_in_the_perfect_film": "In2Ga", "atoms_within_4_Å_of_the_defect_or_described_below,_by_their_numbers_in_this_cell,_xyz_in_Å": "the vacant site: 0.00 0.00 0.00; Ga 48: -0.93 1.23 0.65; In 6: -0.07 0.44 -1.81; In 10: 1.51 -1.26 1.38; O 120: -1.45 -0.02 2.02; O 116: -0.40 -2.32 1.00; O 144: 2.24 1.05 -1.30; O 78: 1.81 -2.06 -0.57; O 118: 0.34 2.63 1.00; O 176: -0.73 -1.50 -2.39; O 153: 1.87 0.58 2.23; In 12: -0.14 -2.84 -0.97; Ga 55: -2.17 -1.70 1.31; O 130: -0.25 2.59 -1.89; In 4: 2.45 1.96 0.74; O 99: -3.28 -0.69 0.14; O 174: -2.53 2.20 0.73; O 141: -1.64 1.00 -3.41; O 96: 0.99 0.76 -3.75", "about_this_form": ["In r²SCAN this form's highest filled level lies 0.3 to 0.7 eV under the conduction edge. "], "nuclei": [{"nucleus": "¹⁷O of atom 78", "is": "the most changed O within 4 Å", "neighbours_(and_how_many_O_each_metal_has)": "Ga at 1.93 Å (5 O), In at 2.13 Å (5 O), In at 2.14 Å (5 O)", "from_the_defect_Å": 2.8, "in_the_perfect_film": "Ga at 1.92 Å (5 O), In at 2.12 Å (6 O), In at 2.17 Å (5 O)", "moved_from_there_Å": 0.26, "in_the_perfect_film_in_r²SCAN": {"C_Q_MHz": 4.48, "η": 0.6}, "C_Q_MHz": {"r²SCAN": 4.22, "LAK": 3.91, "HSE06": 4.43}, "η": {"r²SCAN": 0.26, "LAK": 0.25, "HSE06": 0.26}}, {"nucleus": "¹¹⁵In of atom 6", "is": "a metal with a share of the trapped electrons", "neighbours": "O at 2.13, 2.16, 2.23, 2.31 and 2.45 Å; nearest metal Ga at 2.72 Å", "from_the_defect_Å": 1.86, "in_the_perfect_film": "O at 2.08, 2.10, 2.13, 2.15, 2.28 and 2.38 Å; nearest metal In at 3.16 Å", "moved_from_there_Å": 0.3, "s_electrons_gained_in_r²SCAN": 0.1, "in_the_perfect_film_in_r²SCAN": {"C_Q_MHz": 268, "η": 0.39}, "C_Q_MHz": {"r²SCAN": 318, "LAK": 323, "HSE06": 337}, "η": {"r²SCAN": 0.34, "LAK": 0.41, "HSE06": 0.36}}, {"nucleus": "⁷¹Ga of atom 48", "is": "a metal with a share of the trapped electrons", "neighbours": "O at 1.87, 1.92 and 1.92 Å; nearest metal In at 2.72 Å", "from_the_defect_Å": 1.68, "in_the_perfect_film": "O at 1.83, 1.83, 1.87 and 1.94 Å; nearest metal In at 3.20 Å", "moved_from_there_Å": 0.22, "s_electrons_gained_in_r²SCAN": 0.1, "in_the_perfect_film_in_r²SCAN": {"C_Q_MHz": 29.4, "η": 0.76}, "C_Q_MHz": {"r²SCAN": 16.4, "LAK": -17.7, "HSE06": 17.0}, "η": {"r²SCAN": 0.97, "LAK": 0.93, "HSE06": 0.97}}], "other_atoms_within_4_Å": {"columns": "the atom (and its neighbours), its distance from the defect in Å, C_Q in MHz in the perfect film in r²SCAN, the same here in r²SCAN, LAK and HSE06, and η here in r²SCAN", "rows": ["In 10 (5 O, was 6 O) 2.40 -188 -184 -183 -197 0.77", "O 120 (Ga3) 2.49 5.41 5.73 5.41 5.88 0.64", "O 116 (In3Ga) 2.56 3.15 1.72 1.60 1.81 0.21", "O 144 (In3Ga) 2.80 3.18 3.14 3.02 3.28 0.37", "O 118 (In3Ga) 2.83 3.64 3.48 3.30 3.55 0.85", "O 176 (In2Ga) 2.92 5.50 5.36 4.88 5.62 0.47", "O 153 (In3) 2.97 6.00 6.14 5.70 6.44 0.76", "In 12 (5 O) 3.01 -144 -210 -209 -220 0.92", "Ga 55 (5 O, was 4 O) 3.05 -15.4 -17.8 -17.9 -18.7 0.35", "O 130 (In3Ga, was In2Ga) 3.21 3.40 3.14 2.99 3.35 0.22", "In 4 (6 O) 3.22 303 -231 -230 -244 0.98", "O 99 (InGa2) 3.35 5.68 5.00 4.67 5.25 0.33", "O 174 (InGa2) 3.43 5.00 4.22 3.87 4.49 0.58", "O 141 (In3Ga) 3.91 1.95 1.71 1.64 1.78 0.67", "O 96 (In4) 3.95 -2.47 -2.36 -2.24 -2.49 0.43"]}, "run_times": ["r²SCAN ground state, with core levels and field gradients, in VASP, 2 runs (179 to 180 atoms): 583 to 745 s each on 16 vCPUs (AMD EPYC).", "LAK ground state, with core levels and field gradients, in VASP (179 atoms): 886 s on 16 vCPUs (Intel Xeon).", "HSE06 ground state, with core levels and field gradients, in VASP (179 atoms): 2,482 s on 16 vCPUs (Intel Xeon)."]}